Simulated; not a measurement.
{"series": "Guests as interstitials at the (131) twin boundary of TiSi2 (C54)", "what_changes": "the guest", "about": "These values are gathered from the members' own records, and the series may have further members that aren't given here. A pair of members is compared in the methods that have both. The methods disagree on it if two put it in opposite orders, each by more than any stated margin, and it's otherwise too close to tell if one is within that margin. Signs are counted likewise. A percentage is null where the mean size is within the margin. Agreement between methods doesn't show that they're right.", "quantities": [{"quantity": "segregation energy, in eV: the guest's lowest form at the boundary less its lowest in the bulk, so negative where it's bound", "methods_and_checks": ["r²SCAN relaxations, from a learned potential's search, with the other methods as single points on those structures, scaled to their own lattices. They're at 0 K, with one guest in a small periodic cell. A guest is kept to its named sort of site, in the bulk too, though it may prefer another. In our tests on 6 cases in conducting compounds, twice the area moved the lowest segregation energy by 0.03 eV on average (3% of the mean size, and at most 0.05 eV), and the change in the work of separation by 0.02 eV on average (2% of the mean size, and at most 0.03 eV). Harder searches on other potentials found a form over 0.05 eV lower, in the bulk or at the boundary, in 1 of 20 random cases, and on the faces in 1 of 20. The wider cells were of NiAl, RuAl and TiN, the searches were in those, ZrN and TaN, and neither had a silicide or an antisite. An added guest in a conducting compound has many forms. Too few measurements could be compared to pass or fail our segregation energies in conducting compounds. Against the only one, a loosely measured free energy in NiAl, r²SCAN bound the guest too strongly, by 438% of the measured size."], "members": [{"member": "H as an interstitial", "r²SCAN": -0.27, "PBEsol": -0.31, "RPBE": -0.27}, {"member": "B as an interstitial", "r²SCAN": -0.32, "PBEsol": -0.28, "RPBE": -0.31}, {"member": "C as an interstitial", "r²SCAN": -1.28, "PBEsol": -1.21, "RPBE": -1.25}, {"member": "N as an interstitial", "r²SCAN": -1.0, "PBEsol": -1.08, "RPBE": -0.96}, {"member": "O as an interstitial", "r²SCAN": -1.13, "PBEsol": -1.16, "RPBE": -1.07}, {"member": "F as an interstitial", "r²SCAN": -1.0, "PBEsol": -1.05, "RPBE": -0.98}], "agreement": {"margin": 0.05, "all methods": {"on_each_member's_sign": {"agree": 6, "disagree": 0}, "on_each_pair's_order": {"agree": 12, "disagree": 0, "too_close_to_tell": 3}}, "PBEsol against r²SCAN": {"on_each_member's_sign": {"agree": 6, "disagree": 0}, "on_each_pair's_order": {"agree": 12, "disagree": 0, "too_close_to_tell": 3}, "mean_difference": -0.015, "mean_absolute_difference_as_percent_of_the_mean_size": 6.2, "mean_absolute_difference_in_changes_between_members_as_percent_of_their_mean_size": 13.8}, "RPBE against r²SCAN": {"on_each_member's_sign": {"agree": 6, "disagree": 0}, "on_each_pair's_order": {"agree": 13, "disagree": 0, "too_close_to_tell": 2}, "mean_difference": 0.0267, "mean_absolute_difference_as_percent_of_the_mean_size": 3.2, "mean_absolute_difference_in_changes_between_members_as_percent_of_their_mean_size": 5.3}}}, {"quantity": "change in the ideal work of separation, in eV for each guest, when the boundary is parted into two free faces, with the guest in its lowest form on or just under either face", "methods_and_checks": ["r²SCAN relaxations, from a learned potential's search, with the other methods as single points on those structures, scaled to their own lattices. They're at 0 K, with one guest in a small periodic cell. A guest is kept to its named sort of site, in the bulk too, though it may prefer another. In our tests on 6 cases in conducting compounds, twice the area moved the lowest segregation energy by 0.03 eV on average (3% of the mean size, and at most 0.05 eV), and the change in the work of separation by 0.02 eV on average (2% of the mean size, and at most 0.03 eV). Harder searches on other potentials found a form over 0.05 eV lower, in the bulk or at the boundary, in 1 of 20 random cases, and on the faces in 1 of 20. The wider cells were of NiAl, RuAl and TiN, the searches were in those, ZrN and TaN, and neither had a silicide or an antisite. An added guest in a conducting compound has many forms. Too few measurements could be compared to pass or fail our changes to cohesion in conducting compounds. r²SCAN had the right sign for 0 of 2 guests that mechanical tests find to strengthen NiAl's boundaries, or for 2 of 2 with the guest left where the cut finds it. No other compound was checked."], "members": [{"member": "H as an interstitial", "r²SCAN": -0.5, "PBEsol": -0.38, "RPBE": -0.48}, {"member": "B as an interstitial", "r²SCAN": -0.43, "PBEsol": -0.42, "RPBE": -0.4}, {"member": "C as an interstitial", "r²SCAN": -0.12, "PBEsol": 0.12, "RPBE": -0.11}, {"member": "N as an interstitial", "r²SCAN": -1.17, "PBEsol": -1.04, "RPBE": -1.22}, {"member": "O as an interstitial", "r²SCAN": -2.18, "PBEsol": -2.11, "RPBE": -2.23}, {"member": "F as an interstitial", "r²SCAN": -3.7, "PBEsol": -3.42, "RPBE": -3.73}], "agreement": {"margin": 0.05, "all methods": {"on_each_member's_sign": {"agree": 5, "disagree": 1}, "on_each_pair's_order": {"agree": 14, "disagree": 0, "too_close_to_tell": 1}}, "PBEsol against r²SCAN": {"on_each_member's_sign": {"agree": 5, "disagree": 1}, "on_each_pair's_order": {"agree": 14, "disagree": 0, "too_close_to_tell": 1}, "mean_difference": 0.142, "mean_absolute_difference_as_percent_of_the_mean_size": 10.5, "mean_absolute_difference_in_changes_between_members_as_percent_of_their_mean_size": 7.9}, "RPBE against r²SCAN": {"on_each_member's_sign": {"agree": 6, "disagree": 0}, "on_each_pair's_order": {"agree": 15, "disagree": 0}, "mean_difference": -0.0117, "mean_absolute_difference_as_percent_of_the_mean_size": 2.3, "mean_absolute_difference_in_changes_between_members_as_percent_of_their_mean_size": 2.7}}}]}